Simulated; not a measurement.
{"fragment": "Al(N(CH3)2)2(acac)", "formula": "AlC9H19N2O2", "abbreviations": {"acac": "acetylacetonate, C5H7O2"}, "face": "θ-CuAl₂(101)", "about": "Part of a network of reactions for the thermal atomic layer deposition of CuAl2 on itself. The slab was cut from the crystal at rev-vdW-DF2's lattice (a = 6.044, c = 4.870 Å), and is 6.3 Å thick, with its lowest 42% of atoms held and Al and Cu outermost. In rev-vdW-DF2 its surface energy is 20% above that of the lowest face that was tried, (001), at chemical potentials midway between those of the film's equilibria with its two neighbouring solids. In rev-vdW-DF2's tests of this slab with Cl, CO and an adatom, a finer k-mesh than the energies' moved an energy of adsorption by up to 0.03 eV (2.5%), a wider cell (where the site was the same) by 0.01 eV (1.1%), and more held layers by 0.11 eV (10.4%), where the percentages are of those energies' mean size. By rev-vdW-DF2's static energies this ending would take up more Al even at the film's Al-poor limit, so a lone fragment here binds to a face that would probably be partly covered. The film is taken to be this form of the crystal, though it may grow in another, or be amorphous.", "method": "Plane-wave PAW DFT. rev-vdW-DF2 made the structures and vibrations, from starts that learned potentials proposed, and r²SCAN+rVV10, optB88-vdW and RPBE are single points on those structures. optB88-vdW is close kin to rev-vdW-DF2, so their agreement shows little, and RPBE has no dispersion, so it binds large fragments too weakly. A star marks what is adsorbed. Each fragment is alone in its cell on a clean face, where a film that grows is crowded and rough. Energies are electronic, with no zero-point energy unless they say so. The slab is Al64Cu32, with its lowest 40 atoms held, in a cell of 1.88 nm² by 27.5 Å, with a dipole correction. Its k-mesh is 2×2 shifted for structures and 2×2 shifted for energies, which are extrapolated from a Gaussian smearing of 0.2 eV. Each energy had a search for lower electronic states. rev-vdW-DF2's also tested for a magnet, and the other methods have spin only where it found one. Free molecules and solids were relaxed in rev-vdW-DF2 too, in cells and meshes of their own, and each method has one cutoff for them and the slab. Atoms count as bonded within 1.22 times the sum of their covalent radii plus 0.1 Å, and hollows of different stacking aren't told apart. Wavenumbers are with the slab held still, so by the reduced mass the stretch of a bond to one of its atoms is too low, by up to about half where that atom is much the lighter.", "search": "The learned potential PET-MAD relaxed 112 starts, which were made by docking it at random sites. It then tried 96 changes to the lowest. Another learned potential relaxed 144 more starts. DFT relaxed 4 of the proposed structures.", "known_errors": ["Against 9 binding energies of H, O and small molecules on Ru, Rh and Ir, derived from measurements, the mean absolute error was 0.33 eV (29% of the mean size) in rev-vdW-DF2, 0.49 (43%) in r²SCAN+rVV10, 0.33 (29%) in optB88-vdW and 0.29 (25%) in RPBE. In rev-vdW-DF2, all of them were too strong. RPBE's error is mostly that of NH₃ and two alkanes, which it binds too weakly or not at all. In rev-vdW-DF2, 7 differences between them of over 0.2 eV (0.61 on average) were 25% off, and 100% had the right sign. So rev-vdW-DF2 missed our pass mark (0.2 eV and 25%, with differences under 50% off and 85% right in sign). Trends between faces are barely tested. No measured case had a halogen, a precursor or a large ligand, or was on Mo or a compound.", "In all 26 whole reactions that were checked against tabulated enthalpies (of metal halides, carbonyls and RuO₄), all four methods put the way from the gaseous precursor to the film too far uphill, by a mean 1.6 to 1.9 eV a molecule (47% to 57% of the mean size). Their spread doesn't show this error, and how it's shared among the steps is unknown.", "A random 75 early fragments were searched again, about three times as hard and from another seed. In rev-vdW-DF2 that found a state over 0.1 eV lower (3% of a mean formation energy) in 6 of them, by at most 0.8 eV. The larger ones among them had had about 50 to 65 starts on PET-MAD, where later ones have 112."], "first_starts_that_became_something_else_on_PET-MAD": {"AlO(CH3CCHC(CH3)O)(N(CH3)2)2*": 1}, "adsorption_energy_eV": {"reaction": "Al(N(CH3)2)2(acac)(g) → Al(N(CH3)2)2(acac)*", "rev-vdW-DF2": -2.15, "r²SCAN+rVV10": -2.56, "optB88-vdW": -2.26, "RPBE": -0.22, "range": "2.34 eV, 130% of their mean size (0.41 eV without RPBE)", "signs": "agree"}, "formation_energy_eV": {"reaction": "Al(solid) + 9 CH4(g) + 2 H2O(g) + 2 NH3(g) → Al(N(CH3)2)2(acac)* + 13.5 H2(g)", "rev-vdW-DF2": 4.65, "r²SCAN+rVV10": 5.33, "optB88-vdW": 4.06, "RPBE": 8.65, "range": "4.59 eV, 81% of their mean size (1.27 eV without RPBE)", "signs": "agree"}, "desorption": {"about": "Whole, by detailed balance with an ideal gas, assuming that every collision sticks with no barrier, on 15 sites a nm². It may react sooner. The adsorbate's atoms vibrate harmonically on a rigid slab, with imaginary modes and those under 50 cm⁻¹ raised to that, which understates the entropy of what is loosely bound.", "°C": [200, 300, 400], "rev-vdW-DF2_zero_point_change_on_adsorbing_eV": 0.05, "free_energy_of_adsorption_at_10_Pa_eV": {"rev-vdW-DF2": [-0.51, -0.18, 0.14], "r²SCAN+rVV10": [-0.93, -0.6, -0.27], "optB88-vdW": [-0.62, -0.29, 0.03]}, "log10_rate_constant_per_s": {"rev-vdW-DF2": [-1.7, 2.1, 4.7], "r²SCAN+rVV10": [-6.1, -1.5, 1.6], "optB88-vdW": [-2.9, 1.1, 3.9], "range": [4.4, 3.6, 3.1]}, "unbound_at_this_structure_or_too_weakly_bound_for_a_rate_in": ["RPBE"]}, "in_rev-vdW-DF2": {"bonded": "Al to 1 Al and 1 Cu; N to 1 Al (×2)", "bonds_to_the_slab_Å": {"Al1–Cu(s)": [2.46], "Al1–Al(s)": [3.02], "N20–Al(s)": [1.99], "N29–Al(s)": [1.96]}, "own_bonds_Å": {"C2–C6": 1.5, "Al1–O7": 1.88, "C6–O7": 1.29, "C6–C8": 1.4, "C8–C10": 1.4, "C10–C11": 1.49, "Al1–O15": 1.84, "C10–O15": 1.3, "Al1–N20": 2.08, "C16–N20": 1.48, "N20–C21": 1.49, "Al1–N29": 2.1, "C25–N29": 1.48, "N29–C30": 1.48}, "bader_charge_e": -0.37, "bader_charges_e": {"Al1": 2.3, "C2": 0.02, "C6": 0.74, "O7": -1.28, "C8": -0.05, "C10": 0.73, "C11": 0.01, "O15": -1.31, "C16": 0.28, "N20": -1.44, "C21": 0.26, "C25": 0.28, "N29": -1.45, "C30": 0.28}, "work_function_eV": {"clean": 4.58, "with_it": 3.3}, "d_band_centre_of_the_bonded_atoms_when_clean_eV": -3.3, "largest_move_of_a_slab_atom_Å": 0.17, "wavenumbers_cm-1": "36 43 52 64 73 91 92 97 125 137 173 180 185 186 197 202 220 222 228 246 263 271 272 280 287 334 349 366 406 426 437 482 485 494 539 583 642 669 781 853 869 932 937 999 1006 1007 1012 1014 1014 1070 1070 1079 1085 1137 1138 1175 1191 1197 1277 1339 1348 1369 1378 1380 1402 1403 1405 1418 1419 1420 1421 1429 1434 1435 1438 1442 1450 1453 1506 1524 2891 2892 2894 2904 2922 2949 2950 2950 2956 2958 2962 2972 2975 2990 2996 3002 3050 3055 3121", "poses_and_their_eV_above_it_on_the_structures_mesh": [["Al to 1 Al and 1 Cu; N to 1 Al (×2)", 0.0], ["Al to 1 Al and 1 Cu; N to 1 Al (×2)", 0.06], ["Al to 2 Al and 1 Cu; O to 1 Al; N to 1 Al (×2)", 0.2], ["Al to 1 Al; C to 1 Al; O to 1 Al; N to 1 Al (×2)", 0.26]], "structure_Å": "Al1 0.00 0.00 1.97; C2 0.52 -0.10 6.13; H3 1.05 0.86 6.23; H4 -0.16 -0.23 6.98; H5 1.29 -0.89 6.14; C6 -0.20 -0.13 4.81; O7 0.55 0.02 3.77; C8 -1.59 -0.32 4.75; H9 -2.13 -0.44 5.69; C10 -2.32 -0.35 3.56; C11 -3.80 -0.56 3.56; H12 -4.05 -1.42 2.92; H13 -4.20 -0.71 4.57; H14 -4.29 0.31 3.10; O15 -1.78 -0.20 2.39; C16 -0.82 2.74 2.83; H17 -1.84 2.48 2.50; H18 -0.72 3.84 2.77; H19 -0.69 2.45 3.88; N20 0.18 2.07 1.97; C21 1.54 2.48 2.42; H22 1.69 2.21 3.48; H23 1.68 3.57 2.32; H24 2.32 1.98 1.82; C25 2.00 -2.18 2.38; H26 2.06 -1.99 3.47; H27 2.37 -3.21 2.19; H28 2.68 -1.48 1.87; N29 0.62 -2.01 1.89; C30 -0.27 -2.94 2.62; H31 -0.25 -2.73 3.70; H32 -1.30 -2.85 2.25; H33 0.06 -3.99 2.47; Cu(s) 0.13 0.15 -0.49; Al(s) 0.52 -2.18 -0.06; Al(s) -0.01 2.63 0.07"}, "run_times": ["a search for a fragment's poses with the learned potential PET-MAD (129 atoms): 1,137 s on 16 vCPUs (Intel Xeon).", "relaxations with a learned potential, and not DFT (129 atoms): 60 s on one shared H100.", "rev-vdW-DF2 relaxation of a slab, 5 runs (96 to 129 atoms): 142 to 786 s each on 16 vCPUs (AMD EPYC, Intel Xeon).", "rev-vdW-DF2 single point on a slab, with a search for lower electronic states, 3 runs (96 to 129 atoms): 43 to 523 s each on 16 vCPUs (AMD EPYC, Intel Xeon).", "r²SCAN+rVV10 single point on a slab, with a search for lower electronic states, 2 runs (96 to 129 atoms): 154 to 196 s each on 16 vCPUs (AMD EPYC).", "optB88-vdW single point on a slab, with a search for lower electronic states, 2 runs (96 to 129 atoms): 51 to 64 s each on 16 vCPUs (Intel Xeon).", "RPBE single point on a slab, with a search for lower electronic states, 2 runs (96 to 129 atoms): 25 to 68 s each on 16 vCPUs (AMD EPYC, Intel Xeon).", "rev-vdW-DF2 force constants of an adsorbate by finite differences in the DFT code, 6 runs (129 atoms): 847 to 1,945 s each on 16 vCPUs (AMD EPYC, Intel Xeon)."]}